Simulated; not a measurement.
{"formula": "AmV2(P2O7)2", "space_group": "P-1", "property": "magnetic ground state among collinear orders", "method": {"name": "r²SCAN+U (U = 1 eV on V)", "program": "dft", "known_error": "On oxides and halides with a U in our tests, it told rightly whether a magnet has a net moment or is an antiferromagnet in 158 of 184, missed measured ordered moments by 0.3 μB on average, and gave an order to 10 of 11 that really have none."}, "notes": ["The moments are spins alone, and a site's is that within a sphere whose radius is about 0.4 of its atom's shortest bond.", "A label such as V1 counts that element's sites, in the structure's order.", "The values with spin–orbit coupling rest on a further run, with no atom moved and the spins started along c. All the others leave it out.", "The polarisation is averaged over about 0.1 eV.", "Nearly all the compounds of Am from which the hull is built are copies of like elements' compounds, so a missing competing phase is likelier than usual.", "A partly filled 5f shell has several states in r²SCAN, and a calculation can end in one that is up to 0.1 eV per atom above the lowest, with another gap and another ranking of the magnetic orders. In our tests against measurement, r²SCAN bound trivalent americium too weakly, by about 0.8 eV for each Am atom, and tetravalent by 0.4. So it can make americium divalent where it really isn't.", "The moments on americium are the spins alone, without the orbital moment. In trivalent americium, the usual kind, the orbital moment cancels the spin, so americium may really have no moment."], "caution": "Some of these results are doubtful; see the notes after them.", "values": {"magnetic_order": "ferromagnetic", "kind_of_order_is_decided_in_this_method": false, "net_moment_μB_per_formula_unit": 11.0, "magnetisation_T": 0.5, "site_moments_μB": {"Am": 6.01, "V1": 1.56, "V2": 1.84}, "spin_polarisation_at_fermi_level_percent": 100, "whole_band_gap_of_the_insulating_spin_eV": 4.93, "with_spin_orbit": {"sizes_of_spin_moments_μB": {"Am": 5.79, "V": {"from": 1.57, "to": 1.87}}, "net_spin_moment_μB_per_formula_unit": 10.85}, "without_it_on_the_same_k_points": {"sizes_of_spin_moments_μB": {"Am": 6.01, "V": {"from": 1.56, "to": 1.84}}, "net_spin_moment_μB_per_formula_unit": 11.0}, "list_of_orders": [{"order": "parallel spins", "energy_meV_per_magnetic_atom": 0}, {"order": "spins opposed in none of the Am–V2 pairs at 3.64 Å, half of the Am–V1 pairs at 3.92 Å and none of the Am–Am pairs at 4.84 Å", "energy_meV_per_magnetic_atom": 1.8}, {"order": "spins opposed in none of the Am–V2 pairs at 3.64 Å, none of the Am–V1 pairs at 3.92 Å and all of the Am–Am pairs at 4.84 Å", "energy_meV_per_magnetic_atom": 3.3}, {"order": "spins opposed in all of the Am–V2 pairs at 3.64 Å, none of the Am–V1 pairs at 3.92 Å and all of the Am–Am pairs at 4.84 Å", "energy_meV_per_magnetic_atom": 10.8}, {"order": "Am opposed to V (spins opposed in all of the Am–V2 pairs at 3.64 Å, all of the Am–V1 pairs at 3.92 Å and none of the Am–Am pairs at 4.84 Å)", "energy_meV_per_magnetic_atom": 16.7}]}, "structure": {"cell": {"a": 4.835, "b": 7.161, "c": 7.834, "alpha": 90.2, "beta": 87.78, "gamma": 71.82}, "sites": [["Am", "1a", 0, 0, 0], ["V", "1b", 0, 0, 0.5], ["V", "1e", 0.5, 0.5, 0], ["P", "2i", 0.041, 0.3763, 0.2415], ["P", "2i", 0.3816, 0.2277, 0.703], ["O", "2i", 0.0793, 0.1903, 0.3401], ["O", "2i", 0.0979, 0.6519, 0.9277], ["O", "2i", 0.1739, 0.1038, 0.7114], ["O", "2i", 0.1932, 0.448, 0.6575], ["O", "2i", 0.3184, 0.4254, 0.213], ["O", "2i", 0.3926, 0.8266, 0.4406], ["O", "2i", 0.505, 0.2295, 0.8812]], "relaxed_in": "r²SCAN+U (U = 1 eV on V)", "starting_structure": "a guess, made by putting other elements into another crystal's structure, with its cell estimated from like compounds, by learned potentials and a fit to DFT's volumes"}, "ground_state": {"method": "r²SCAN+U", "program": "dft", "energy_above_hull_meV_per_atom": 20}, "notes_on_the_results": {"notes": ["By their coarse meshes of k-points, the list's energies can be several meV off.", "The magnetic order is undecided, since the lowest states are too close to rank with confidence. One of them has opposed spins and no net moment, and the values are for another.", "This is the lowest state found from 20 collinear starts. The list's distances and energies, per Am or V atom, are from rougher runs with fewer k-points, on the structure relaxed from parallel spins. With the full k-points, and relaxed only where that promised a gain, the best other state lies 1.8 meV per Am or V atom higher. The list leaves out further states, from +3.4 up.", "The electrons with a U may settle in several states, and this is the lowest that a search found in this cell.", "It is a half-metal, with its gap in the minority spin. r²SCAN puts the filled 5f levels of americium too high and the empty ones too low, which can close a gap, and then makes its magnetic order and spin polarisation unreliable.", "The crystal comes out as a metal with its U, which suits insulators: a U favours moments, and an order of charges or orbitals that would open a gap can be missed."]}}